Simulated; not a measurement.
{"formula": "MnFe3Al", "space_group": "P2_1/c", "property": "magnetic moments under pressure", "method": {"name": "r²SCAN, from cells of slightly less and more volume with the shape and atoms relaxed, at 0 K", "program": "dft", "known_error": "In our tests of r²SCAN on three strongly magnetic metals, the net moment's fall with pressure was within 12% of the measured one in two of them, but three times too small in YFe₂, and in 29 crystals whose d ln m/d ln V was 1 or more, another meta-GGA found no magnetic order in half, and typically differed by a factor of two in the rest."}, "notes": ["The remaining notes are on the crystal's structure and ground state.", "r²SCAN puts the magnetic metals Cr, Fe and Co too low in energy beside many of their compounds, so one that has been made can seem unstable, most of all where that element is among its competing phases.", "r²SCAN can give a metal moments that are too large, or that the real one lacks, and can choose the wrong order."], "structure": {"cell": {"a": 4.804, "b": 8.342, "c": 7.146, "beta": 118.49}, "sites": [["Mn", "4e", 0.2185, 0.1269, 0.1551], ["Fe", "4e", 0.0082, 0.6251, 0.7551], ["Fe", "4e", 0.1635, 0.6215, 0.1405], ["Fe", "4e", 0.4097, 0.1124, 0.5581], ["Al", "4e", 0.3953, 0.6393, 0.5458]], "relaxed_in": "r²SCAN", "starting_structure": "a calculated one from the Alexandria database"}, "values": {"log_moment_slope_with_log_volume": 0.8, "hydrostatic_bulk_modulus_GPa": 124}, "ground_state": {"method": "r²SCAN", "program": "dft", "energy_above_hull_meV_per_atom": 66, "magnetic_order": "ferromagnetic"}, "notes_on_the_results": {"notes": ["With 2% less and more volume (steps of 0.02 in ln V), and the shape and atoms relaxed, in the same magnetic order, the pressure changes by +2.51 and −2.44 GPa, which is a bulk modulus of 124 GPa. Each 1% of volume changes a by 0.30%, b by 0.38% and c by 0.29%, and the angles too.", "The integral of the spin density's size, which is 2.43 μB per atom, changes by −1.72% when squeezed and by +1.49% when stretched, so d ln m/d ln V is 0.80. The net moment changes by −0.188 and +0.157 μB per formula unit."]}, "run_times": {"this_property": ["r²SCAN relaxation in a fixed cell, 9 runs (20 atoms, 350 k-points, spin-polarised): from 48 s (2 steps) to 3.8 min (3 steps) on 16 vCPUs, summing to 20 min."]}}